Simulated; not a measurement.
{"formula": "CaMg3(CO3)4", "space_group": "R32", "property": "point defect", "of": {"defect": "Mg vacancy"}, "method": {"name": "r²SCAN supercell at one k-point, searched from several starting structures in PBEsol, corrected for its size, and set against HSE06's band edges", "program": "VASP 6.6.1, with our DFT code for the band edges and the permittivity, and pydefect 0.10.1 for the correction", "known_error": "This sort of defect wasn't checked systematically, but donors' levels deeper than 0.1 eV were 0.4 eV from measured ones on average, and anion vacancies' 0.6 eV; formation energies were 0.5 eV off for Schottky and Frenkel pairs, nearly all in halides, and a like calculation of neutral oxygen vacancies was 0.8 eV off."}, "notes": ["Charges from +4 to −2 were calculated, in a supercell of 80 atoms whose images lie 9.5 Å apart. There, at one mean-value k-point, away from Γ, VASP relaxed 39 defect structures with PBEsol, and then, with r²SCAN, the best at each charge that the defect held. A relaxation stops, often at its first step in the second functional, once it is predicted to gain under 4 meV more in the first or 8 meV in the second, and that gain is counted. One that runs out of steps may have up to 50 meV left. The size correction (after Kumagai and Oba) uses a static permittivity of 7.8 to 8.5 by axis.", "Each charge's spin was chosen at a k-point that splits degenerate levels, and in PBEsol unless another came close there, so a higher one may be the true one. Only the nearest neighbours are listed, so longer bonds may be left out.", "The remaining notes are on the crystal's structure and ground state.", "The gap in r²SCAN is typically 20 to 30% too narrow, by our tests."], "caution": "Some of these results are doubtful; see the notes after them.", "structure": {"cell": {"a": 9.507, "c": 7.773}, "sites": [["Ca", "3a", 0, 0, 0], ["Mg", "9d", 0.5438, 0, 0], ["C", "3b", 0, 0, 0.5], ["C", "9e", 0.4553, 0, 0.5], ["O", "9e", 0.5909, 0, 0.5], ["O", "9e", 0.8649, 0, 0.5], ["O", "18f", 0.0106, 0.2088, 0.1826]], "relaxed_in": "r²SCAN", "starting_structure": "a measured one from the Crystallography Open Database"}, "values": {"stable_charges": null, "transition_levels": null, "formation_energy_with_fermi_level_at_valence_band_top_eV": null, "formation_energy_with_fermi_level_in_mid_gap_eV": null}, "ground_state": {"method": "r²SCAN", "program": "our DFT code", "energy_above_hull_meV_per_atom": 5, "magnetic_order": "none"}, "notes_on_the_results": {"notes": ["The band edges are HSE06's, by our DFT code, 7.0 eV apart. Aligned by the mean electrostatic potential, HSE06's valence-band top lies 0.93 eV below r²SCAN's, and its conduction-band bottom 0.46 eV above r²SCAN's, whose gap is 5.64 eV with the supercell's settings. Unless it is said below, a deep level stays put while those edges move, so its depth changes by that edge's shift.", "The defect's levels aren't settled, since at a charge of +1 a run didn't finish or didn't settle.", "The study goes on without counting those runs of the defect, so none of the numbers below is settled. That leaves no calculated state at a charge of +1, though one there may be stable. It may lie far lower, so any formation energy below may be far too high, and any charge beyond those that were calculated is a guess. As the Fermi level rises through the gap, the defect's charge goes from +3 to 0, then −1, then −2. (+3/0) isn't settled: at a charge of +1, a state that holds its electron may be missing. The charge of 0 may not be stable at all, since the state at a charge of +1 may lie lower. (0/−1) isn't settled: it comes out 0.69 eV above the valence-band top and 6.35 eV below the conduction-band bottom, but would move towards the trapped hole's level by as much as that one is too deep. The crossing (0/−2) doesn't depend on that, and lies 1.68 eV above the valence-band top. (−1/−2) lies 2.67 eV above the valence-band top and 4.36 eV below the conduction-band bottom: its hole traps itself on a single O (one with 1 C and 1 Mg neighbours). That comes from the closed shell's own orbital, counted from the band edge, which avoids the self-interaction that spreads such a carrier. This level moves with that edge, so HSE06's shift is no part of its depth.", "At a charge of −2, its 6 nearest O (at first 2.03 to 2.10 Å away) move about 0.3 Å outwards. At a charge of 0, with two unpaired electrons and 57% of the atoms' spin on six O, its 6 nearest O (at first 2.03 to 2.10 Å away) move about 0.2 Å outwards. At a charge of +3, with one unpaired electron and 74% of the atoms' spin on two O, one O atom nearby moves 1.6 Å towards the site, and then has 1 O at 1.19 Å, while 2 other O atoms move 1.3 to 1.4 Å towards the site. At a charge of −1 the defect has the trapped hole. 65% of its orbital is on one O, with 31% in all on two more O nearby. The first O's bond to C, of 1.25 Å, lengthens by 0.03 Å, and its bond to Mg, of 1.98 Å, lengthens by 0.24 Å. The O moves 0.22 Å relative to those neighbours.", "Formation energy, not settled: 0.34 eV with the Fermi level in mid-gap (3.53 eV at the valence-band top and −6.69 eV at the conduction-band bottom), under the conditions of growth that favour the defect most, with a chemical potential, counted from the element at 0 K, of −5.86 eV for Mg, in equilibrium with O₂ gas at 1000 K and 1 bar, solid MgCO₃ from the Materials Project and solid CO₂ from the Materials Project. Under the conditions that favour it least, it costs 2.47 eV more. Where the energy is below zero, the defect would form until it had moved the Fermi level. These energies put the crystal 5 meV per atom above its competing phases of other formulas, which is within the functional's error, so it is taken as level with them, which narrows the chemical potentials' range or fixes them.", "At a charge of −1 the defect can capture an electron from the conduction-band bottom, which frees 4.36 eV. Its luminescence isn't settled, since its levels aren't, so these numbers are only for information. The atoms then move, by 2.1 amu^½ Å in mass-weighted distance, and give 1.40 eV to phonons, so the emission peaks at 2.96 eV. Of that relaxation, 0.46 eV is the correction for the cell's size, mostly for the ions' polarisation beyond it. The motion and its forces are only those within the cell. By the forces that set off that motion, the phonons' mean energy is 105 meV, and so the Huang–Rhys factor is 13. That makes the band 0.90 eV wide at half its height in the cold, and 0.92 eV at 300 K. The two states' parabolas cross 1.6 eV up, which is the classical barrier to capture without light. Any error in HSE06's gap passes into these energies.", "At a charge of +2 at least one starting structure didn't settle, or rearranged the whole cell, and is left out. At a charge of 0 or above, the vacancy's holes can bond the anions around it in many ways. So further starting structures brought those anions together, or moved one towards the empty site. The most promising new structures, if any, were also relaxed in r²SCAN, and count where it finds them clearly lower. A still lower one isn't ruled out.", "These further numbers aren't settled. By r²SCAN's own states, at +4, +3, +2, 0, −1 and −2, without the trapped one, (+3/0) lies 0.16 eV above the valence-band top. With a calculated band mass of 1.4 free-electron masses, a hydrogen-like model would bind the electron at a charge of +1 by roughly 1.2 eV, though it doesn't hold for so tight an orbit."]}, "run_times": {"this_property": ["Our DFT code, r²SCAN single point (20 atoms, 54 k-points): 12 s on 4 vCPUs (AMD EPYC).", "Our DFT code, HSE06 single point with band energies (20 atoms, 3×3×3 k-mesh, bands at 4 k-points): 36 s on 16 vCPUs (AMD EPYC).", "Our DFT code, r²SCAN single point with band energies (20 atoms, 100 k-points, bands at 4 k-points): 14 s on 4 vCPUs (AMD EPYC).", "Our DFT code, r²SCAN DFPT Γ-point phonons, permittivity and Born charges with their ground state (20 atoms, 54 k-points, further k-points of its own for the field's response): 31 s on 16 vCPUs (AMD EPYC).", "pydefect, finite-size charge corrections, 37 runs: 2 to 4 s each on 4 vCPUs, summing to 1.7 min.", "Its runs, timed or not, include those on the perfect crystal, and any on an element, but not those behind its hull of competing phases."]}}